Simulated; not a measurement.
{"formula": "Bi2P4O13", "space_group": "C2/c", "property": "electronic permittivity and Born charges", "method": {"name": "HSE06 perturbation theory, with the ions held, on the structure from r²SCAN", "program": "dft", "known_error": "In our tests of HSE06 on 19 crystals without moments, the electronic permittivity was typically 2% from the measured one, and at worst 35% too low."}, "notes": ["The indices and the reflectance, at normal incidence, hold well below the gap and above the vibrations, and the polarisability is by Clausius and Mossotti's relation. A single permittivity is a mean over directions, and the single index and the reflectance follow from the mean electronic permittivity. The principal indices are listed lowest first, and the birefringence is their spread.", "Tensors have x along a and y in the plane of a and b, and a Born tensor is that of the atom at its site's listed position, with a row for each direction of the field. An element's sites are numbered in the structure's order.", "The structure's stability wasn't tested in HSE06.", "The values leave out spin–orbit coupling.", "The remaining notes are on the crystal's structure and ground state.", "With spin–orbit coupling a gap in r²SCAN is usually too narrow, so it needn't be nearer the real one than the gap without."], "structure": {"cell": {"a": 12.035, "b": 6.906, "c": 13.291, "beta": 106.4}, "sites": [["Bi", "8f", 0.1963, -0.0003, 0.0597], ["P", "8f", 0.0105, 0.3569, 0.3632], ["P", "8f", 0.2303, 0.4942, 0.1592], ["O", "4e", 0, 0.267, 0.25], ["O", "8f", 0.0018, 0.1941, 0.4343], ["O", "8f", 0.0966, 0.4994, 0.1569], ["O", "8f", 0.112, 0.4926, 0.3935], ["O", "8f", 0.1999, 0.0061, 0.7272], ["O", "8f", 0.2476, 0.1802, 0.9025], ["O", "8f", 0.249, 0.3276, 0.5988]], "relaxed_in": "r²SCAN", "starting_structure": "a measured one from the Crystallography Open Database"}, "values": {"electronic_permittivity": 3.0, "refractive_index": 1.73, "principal_refractive_indices": [1.696, 1.746, 1.755], "birefringence": 0.059, "reflectance_below_the_gap": 0.072, "electronic_polarisability_Å3_per_formula_unit": 25.3, "electronic_permittivity_tensor": [[2.92, 0, -0.08], [0, 3.05, 0], [-0.08, 0, 3.04]], "born_charges_e": [{"site": "Bi", "mean": 4.75, "tensor": [[4.28, -0.27, -0.2], [-0.43, 5.24, 0.02], [-0.3, 0.26, 4.73]]}, {"site": "P1", "mean": 3.85, "tensor": [[4.27, 0.2, 0.14], [0.12, 3.32, -0.41], [-0.08, 0.24, 3.95]]}, {"site": "P2", "mean": 4.0, "tensor": [[3.61, 0.18, -0.51], [0.58, 3.74, -0.01], [0.06, 0.03, 4.63]]}, {"site": "O1", "mean": -1.8, "tensor": [[-1.19, 0, 0.35], [0, -0.95, 0], [0.44, 0, -3.25]]}, {"site": "O2", "mean": -1.74, "tensor": [[-1.91, -0.33, -0.09], [-0.32, -1.79, 0.71], [-0.08, 0.7, -1.53]]}, {"site": "O3", "mean": -1.87, "tensor": [[-3.27, -0.79, -0.22], [-0.75, -1.25, -0.16], [-0.11, -0.1, -1.09]]}, {"site": "O4", "mean": -1.84, "tensor": [[-2.98, -0.95, -0.59], [-0.64, -1.31, -0.19], [-0.6, -0.35, -1.25]]}, {"site": "O5", "mean": -1.98, "tensor": [[-0.97, -0.1, 0.24], [-0.16, -1.08, -0.09], [-0.12, -0.03, -3.9]]}, {"site": "O6", "mean": -2.12, "tensor": [[-1.19, 0.14, 0.54], [-0.22, -3.2, -0.57], [0.55, -0.48, -1.96]]}, {"site": "O7", "mean": -2.14, "tensor": [[-1.24, 0.33, 0.49], [-0.01, -3.19, -0.7], [0.45, -0.42, -1.97]]}]}, "ground_state": {"method": "r²SCAN", "program": "dft", "energy_above_hull_meV_per_atom": 0, "magnetic_order": "none"}, "notes_on_the_results": {"notes": ["The remaining notes are on the crystal's structure and ground state.", "Without spin–orbit coupling, a wide gap in r²SCAN of an oxide of Bi is typically within about 10% of the measured edge of absorption."]}, "run_times": {"this_property": ["HSE06 single point (38 atoms, 9 k-points): 35 s on 16 vCPUs (AMD EPYC).", "HSE06 DFPT permittivity and Born charges with their ground state (38 atoms, 9 k-points): 7.9 min on 32 vCPUs (AMD EPYC).", "Together these used 4.4 vCPU-hours."]}}